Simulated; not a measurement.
{"formula": "VNiGa2", "space_group": "P4/mmm", "property": "relaxed structure and formation energy", "method": {"name": "r²SCAN", "program": "dft", "known_error": "On magnetic metals in our tests, it missed measured formation enthalpies by 0.08 eV per atom and volumes by 2% on average. Its competing phases and elements may have used any of our builds. Put on one zero, their energies agreed within 0.13 meV per atom in nine of ten, but about one magnetic run in fifty ended in another state."}, "notes": ["A learned potential took the relaxation's first steps, and DFT finished it. No distortion of lower symmetry was looked for, except any that an order of spins or orbitals brings, so the crystal may be unstable against one.", "The hull is built from a list of measured and predicted phases of these elements, in the same method. Most of those were relaxed by a learned potential and then loosely by DFT, which in a few left the potential's cell as it was.", "In our tests the cohesive energies of 22 transition metals missed by 0.4 eV per atom on average, and a compound carries its elements' errors in proportion.", "The states at the Fermi level are averaged over about 0.1 eV.", "The formation energy is relative to bcc V, ferromagnetic fcc Ni and α-Ga.", "Our list of phases has no other structure of this formula, so none was compared."], "caution": "Some of these results are doubtful; see the notes after them.", "structure": {"cell": {"a": 2.689, "c": 7.216}, "sites": [["V", "1a", 0, 0, 0], ["Ni", "1b", 0, 0, 0.5], ["Ga", "2h", 0.5, 0.5, 0.2737]], "relaxed_in": "r²SCAN", "before_relaxation": {"source": "a calculated one from the Alexandria database", "space_group": "P4/mmm", "cell": {"a": 2.736, "c": 7.068}, "sites": [["V", "1a", 0, 0, 0], ["Ni", "1b", 0, 0, 0.5], ["Ga", "2h", 0.5, 0.5, 0.2699]]}}, "values": {"formation_energy_eV_per_atom": -0.333, "energy_above_hull_meV_per_atom": 40, "cohesive_energy_eV_per_atom": 4.08, "band_gap_eV": 0.0, "states_at_fermi_level_per_eV_per_atom": 0.33, "unenhanced_sommerfeld_coefficient_mJ_per_K2_per_mol_of_atoms": 0.78, "density_g_per_cm3": 7.93, "volume_Å3_per_atom": 13.04, "magnetic_order": "antiferromagnetic", "kind_of_order_is_decided_in_this_method": true, "net_moment_μB_per_formula_unit": 0.0, "dimensions_of_bonding": 3, "is_polar": false, "nearest_neighbours_Å": {"Ni–Ga": 2.51, "V–V": 2.69}, "neighbours": {"V": "4 V at 2.69 Å and 8 Ga at 2.74 Å [cuboctahedron]", "Ni": "8 Ga at 2.51 Å and 4 Ni at 2.69 Å [cuboctahedron]", "Ga": "4 Ni at 2.51 Å, 4 Ga at 2.69 Å and 4 V at 2.74 Å [cuboctahedron]"}, "shortest_distances_of_other_pairs_Å": {"V–Ni": 3.61}, "lowest_mixture_of_other_formulas": [{"formula": "Ni2Ga3", "space_group": "P-3m1", "share_of_atoms": 0.625, "formation_energy_eV_per_atom": -0.426, "structure_is_from": "the Materials Project"}, {"formula": "V3Ga", "space_group": "Fm-3m", "share_of_atoms": 0.25, "formation_energy_eV_per_atom": -0.278, "structure_is_from": "our own calculations"}, {"formula": "VGa", "space_group": "P4/mmm", "share_of_atoms": 0.125, "formation_energy_eV_per_atom": -0.301, "structure_is_by_analogy": true}], "energy_above_that_mixture_meV_per_atom": 40}, "notes_on_the_results": {"notes": ["Only some starts reach its moments, and DFT often gives such a metal moments that the real one lacks, so this one's may not be real."]}, "run_times": {"relaxation_and_ground_state": ["The learned potential PET-OMat, first guess at the structure, which DFT may not use (4 atoms): 11 s on 4 vCPUs (Intel Xeon).", "r²SCAN single point, 22 runs: from 6 s (4 atoms, 648 k-points, light settings) to 18 s (8 atoms, 400 k-points, spin-polarised, light settings) on 4 vCPUs (AMD EPYC), summing to 3.9 min.", "r²SCAN relaxation, 3 runs (4 atoms, 726 k-points): from 9 s (6 steps) to 20 s (spin-polarised, 8 steps) on 4 vCPUs (AMD EPYC), summing to 44 s.", "r²SCAN relaxation, 4 runs (6 steps): from 10 s (8 atoms, 384 k-points, spin-polarised) to 30 s (4 atoms, 4,046 k-points, spin-polarised) on 16 vCPUs (AMD EPYC), summing to 81 s.", "r²SCAN single point with band energies (8 atoms, 810 k-points, bands at 205 k-points, spin-polarised): 12 s on 16 vCPUs (AMD EPYC).", "Together these used 44 vCPU-minutes."]}}